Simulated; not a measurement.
{"formula": "AgNb3O8", "space_group": "Ibam", "property": "point defect", "of": {"defect": "Sr on Ag's site"}, "method": {"name": "HSE06 supercell at one k-point, with the atoms held where r²SCAN left them after a search in PBEsol, and corrected for its size", "program": "VASP 6.6.1, with our DFT code for the band gap and the permittivities, and pydefect 0.10.1 for the correction", "known_error": "Twenty donors' levels were 0.13 eV from measured ones on average, but the eight deeper than 0.1 eV were 0.3 off and the worst 1.2."}, "notes": ["Charges from +1 to −1 were calculated, in a supercell of 96 atoms whose images lie 10.2 Å apart. There, at one k-point, VASP relaxed eight defect structures with PBEsol, and then, with r²SCAN, the best at each charge that the defect held. A relaxation stops, often at its first step in the second functional, once it is predicted to gain under 4 meV more in the first or 8 meV in the second, and that gain is counted. One that runs out of steps may have up to 50 meV left. The size correction (after Kumagai and Oba) uses a static permittivity of 24 to 75 by axis.", "A DX centre isn't ruled out, since the search has missed that deep state of charge −1 in other such donors. Only the nearest neighbours are listed, so longer bonds may be left out.", "A shallow level's depth isn't the hybrid's own, since the model takes its mass and permittivity from the study in r²SCAN. In such a compound of Nb, HSE06's gap may be too wide as well as too narrow, and the levels' depths err with it.", "The remaining notes are on the crystal's structure and ground state.", "The measured crystal that matches it was made under high pressure, and may be only metastable at normal pressure.", "A real form can lie above another if it is made at high pressure or temperature. DFT can also misrank two forms, as r²SCAN puts rutile above anatase, and hcp Co above bcc.", "r²SCAN puts Cu's and Ag's filled d levels too high, so such a compound's gap is typically 0.8 to 1.5 eV too narrow, and can close."], "caution": "Some of these results are doubtful; see the notes after them.", "values": {"host_band_gap_eV": 3.04, "stable_charges": [1, 0], "further_charges_may_be_stable": true, "transition_levels": [{"charges": "+1/0", "above_valence_band_eV": 3.04, "below_conduction_band_eV": 0.0, "kind": "shallow donor"}]}, "structure": {"cell": {"a": 7.399, "b": 10.355, "c": 7.049}, "sites": [["Ag", "4a", 0, 0, 0.25], ["Nb", "4b", 0.5, 0, 0.25], ["Nb", "8j", 0.245, 0.2338, 0], ["O", "8j", 0.0125, 0.1682, 0], ["O", "8j", 0.1094, 0.5746, 0], ["O", "16k", 0.1925, 0.3581, 0.1994]], "relaxed_in": "r²SCAN", "starting_structure": "a measured one from the Crystallography Open Database"}, "ground_state": {"method": "r²SCAN", "program": "our DFT code", "energy_above_hull_meV_per_atom": 9, "magnetic_order": "none"}, "notes_on_the_results": {"notes": ["VASP then ran HSE06 on two of the defect's structures and on the perfect cell, with the atoms held. Those are the states that were stable in r²SCAN or might become so, and the hybrid hasn't tested any other charge. The valence-band top is the perfect cell's highest level, moved by r²SCAN's step from its k-point to the true top, and the gap of 3.0 eV is HSE06's by our DFT code.", "As the Fermi level rises through the gap, the defect's charge goes from +1 to 0. (+1/0) is shallow: no deeper state of its electron was found, and a hydrogen-like model with a calculated band mass of 1.5 free-electron masses binds it by under 0.01 eV. No negative state was found to be stable in the gap.", "Counting from the valence-band top, the study from r²SCAN's energies, in the same gap, has (+1/0) shallow, under 0.01 eV from its own band's edge by a hydrogen-like model.", "At a charge of +1, it has 8 O at 2.52 to 2.61 Å, where Ag had 8 O at 2.48 to 2.73 Å.", "In HSE06 some of the charge is in a band at a charge of 0, so that state is left out.", "These further numbers aren't settled. A state at a charge of 0 isn't counted, since some of the charge is in a band. If it is counted, then by HSE06's own states, at +1 and 0, (+1/0) lies 0.19 eV below the conduction-band bottom. The energy of so spread an electron depends on the cell. At its one k-point, the perfect crystal's lowest empty level lies 0.06 eV above the conduction-band bottom, and the electron gains up to 0.12 eV by exchange with itself.", "The remaining notes are on the crystal's structure and ground state.", "The crystal lies 9 meV per atom above another structure of this formula, one built by analogy with a form of AgTa₃O₈, in space group P2_1/c."]}, "run_times": {"this_property": ["Our DFT code, r²SCAN single point (24 atoms, 45 k-points): 9 s on 4 vCPUs (Intel Xeon).", "Our DFT code, HSE06 single point with band energies (24 atoms, 45 k-points, bands at 2 k-points): 2.2 min on 16 vCPUs (Intel Xeon).", "Our DFT code, r²SCAN single point with band energies (24 atoms, 4×4×4 k-mesh, bands at 4 k-points): 19 s on 4 vCPUs (Intel Xeon).", "Our DFT code, r²SCAN DFPT Γ-point phonons, permittivity and Born charges with their ground state (24 atoms, 72 k-points, 192-point k-mesh for the field's response in a reduced basis): 39 min on 16 vCPUs (Intel Xeon).", "pydefect, finite-size charge corrections, 11 runs: 3 to 4 s each on 4 vCPUs (AMD EPYC), summing to 36 s.", "Its runs, timed or not, include those on the perfect crystal, and the semilocal search for the defect's structures."]}}